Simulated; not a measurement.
{"formula": "BiGeTeO6", "space_group": "P-31c", "property": "band gap", "method": {"name": "HSE06, without phonons or spin–orbit coupling, but for the values that name the coupling", "program": "dft", "known_error": "We have no test on such magnets, and in our tests on 44 magnetic insulators of 3d metals HSE06 missed the measured gap by 0.7 eV on average."}, "notes": ["HSE06's band edges were sought on its k-mesh, at points where the ground state's bands lie at or near their edges, and where its own levels pointed to a narrower gap. So a place that symmetry doesn't fix is usually taken from those bands, and is only rough.", "That is with the moments along c, and is only an estimate, since a magnet's band edges may be other states in the two methods.", "Coordinates of k are in the reciprocal axes of the conventional cell.", "The remaining notes are on the crystal's structure and ground state.", "r²SCAN can choose the wrong magnetic order, or give one to a crystal that really has none."], "structure": {"cell": {"a": 5.235, "c": 10.003}, "sites": [["Bi", "2b", 0, 0, 0], ["Ge", "2c", "1/3", "2/3", 0.25], ["Te", "2d", "2/3", "1/3", 0.25], ["O", "12i", 0.0214, 0.3797, 0.1421]], "relaxed_in": "r²SCAN", "starting_structure": "a calculated one from the Alexandria database"}, "values": {"band_gap_eV": 0.96, "gap_type": "indirect", "valence_top_at": "near k = (0.18, 0.18, 0.23)", "conduction_bottom_at": "A", "least_direct_gap_eV": 1.14, "least_direct_gap_at": "A", "band_gap_with_spin_orbit_eV": 0.87, "sizes_of_the_largest_moments_within_atomic_spheres_μB": {"Te": 0.14, "O": 0.11}}, "ground_state": {"method": "r²SCAN", "program": "dft", "energy_above_hull_meV_per_atom": 152, "band_gap_eV": 0.29, "band_gap_with_spin_orbit_eV": 0.2, "magnetic_order": "antiferromagnetic"}, "notes_on_the_results": {"notes": ["The gap with spin–orbit coupling is HSE06's, less the 0.09 eV that the coupling takes from the gap in r²SCAN on this structure.", "The coupling changes the ground state's gap by at most a third, and on average narrows its direct gaps by under a third of the least one, so the bands are taken not to be inverted by it.", "The remaining notes are on the crystal's structure and ground state.", "Each spin is spread over several atoms or lies between them. The spin density's absolute value adds up to 1.00 μB per formula unit, and the moments within atomic spheres, without their signs, to 0.76. The state that counts as parallel spins has a net moment of 0.96 μB per formula unit."]}, "run_times": {"this_property": ["HSE06 single point with band energies, 2 runs (18 atoms, 32 k-points, bands at 3 k-points, spin-polarised): 1.9 to 4.0 min each on 16 vCPUs (Intel Xeon)."]}}